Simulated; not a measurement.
{"formula": "YVO4", "space_group": "I4_1/amd", "property": "a U for most anions' p and metals' d shells, and the gap", "method": {"name": "ACBN0, starting from the crystal as relaxed in r²SCAN", "program": "Octopus 16.4; Quantum ESPRESSO 7.5", "run_in": "PBEsol+U by ACBN0", "as_run": ["Octopus calculated a U, less its J, for each shell below, from its own orbitals and occupations by ACBN0, self-consistently in PBEsol, without spin or spin–orbit coupling and with no atom moved."], "by_quantity": ["band gap: PBEsol with ACBN0's U's"], "in_general": "ACBN0 gives most anions' p shells and most metals' filled or filling d shells a U, from their Hartree–Fock energy, self-consistently in PBEsol without spin–orbit coupling. Its orbitals aren't orthogonalised, which can change gaps by 1 eV. A magnet starts from its ground state's order, and its orbitals' states aren't searched. On 67 crystals, four magnetic, our tests missed measured gaps by 0.5 eV on average, and by up to 2.4. Octopus calculates the U's and the bands, and Quantum ESPRESSO checks the gap with the same U's. Our own scripts read the gaps from them."}, "notes": ["Octopus calculated a U, less its J, for each shell below, from its own orbitals and occupations by ACBN0, self-consistently in PBEsol, without spin or spin–orbit coupling and with no atom moved.", "Hubbard U: V 3d 0.63, Y 4d 0.19 and O 2p 8.05 eV. No other shell gets one. A state counts towards a U by its share on that shell, so the U is smaller, often by half, where the shell's band mixes with another.", "The band edges were sought on the k-mesh, and at the ground state's own edges and nearest valleys."], "values": {"band_gap_by_ACBN0_in_eV": 3.9, "mean_U_of_the_most_electronegative_anion's_p_shell_by_ACBN0_in_eV": 8.0}, "structure": {"origin_choice": 2, "cell": {"a": 7.129, "c": 6.284}, "sites": [["Y", "4a", 0, 0.75, 0.125], ["V", "4b", 0, 0.25, 0.375], ["O", "16h", 0, 0.066, 0.2014]], "relaxed_in": "r²SCAN", "starting_structure": "a measured one from the Crystallography Open Database"}, "notes_on_the_results": {"notes": ["Band gap: those U's give 3.90 eV (Quantum ESPRESSO, which checks it, gives 3.95 eV). It is direct. In plain PBEsol, on the same structure, the gap is 2.93 eV."]}, "run_times": {"this_calculation": ["Octopus, PBEsol ACBN0 self-consistent DFT+U ground state with a second run without U (12 atoms, 4×4×4 k-mesh, 36×36×36 real-space grid): 31 min on 16 vCPUs (AMD EPYC)."]}}